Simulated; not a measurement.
{"subject": "A step of wet etching: the Si–O bond of Si(OH)₃–OSi(CH₃)₃, attacked in water by water, helped by H₃PO₄, with 3 further water molecules", "context": "The cluster is a free molecule that stands for one site of a silylated oxide or low-k film, with no lattice to hold it. The etchant is met in hot phosphoric acid. Clusters and etchants are crossed systematically, so this needn't be a workable etch, and one step's rate isn't a film's etch rate.", "cluster_smiles": "C[Si](C)(C)[O:2][Si:1](O)(O)O", "etchant_smiles": "[OH2:3].OP(O)(O)=O", "numbered_atoms": "1 is the centre, 2 leaves it, and 3 or an atom like it attacks. Protons on N, O, S and halogens are free to move, so the names are of the starting forms.", "total_charge": 0, "method": {"search": "A learned potential (OrbMol-v2), with a correction for the solvent that we fitted to DFT, searched at random for the complexes, intermediates and saddles, with protons passing directly or by way of the other molecules. It kept only paths on which the named etchant breaks the named bond, though a water may bind the centre too, and which leave the cluster's other bonds whole. So an attack by another of the molecules, on another bond or on a capping group may be faster. Most of that search ran on a quicker network that we taught to copy the potential, which then refined the lowest. All structures are closed shells, so no path by way of radicals, or of the solid's own electrons and holes, was searched.", "structures_and_vibrations": "B3LYP-D4 in PySCF, in a C-PCM continuum of water with SMD's radii (but at least 2 Å for metals), then converged the lowest candidates, followed each saddle downhill to both its ends by relaxations in short steps, and gave the vibrations, by differences of its forces. Its basis is def2-SVP on H to F, and def2-TZVP on heavier atoms without the main groups' f functions, with diffuse functions on N, chalcogens and halogens. Every structure, vibration and energy here is from DFT or beyond. ", "energies": "Final energies are single points by PySCF, in the def2-TZVPD basis with density fitting, in SMD's continuum of water at 25 °C, with SMD18's radii for Br and I and at least 2 Å for each metal. Elements past Kr have def2's scalar-relativistic core potentials, and there is no other relativity, no spin–orbit coupling and no counterpoise correction. The second continuum is C-PCM, with 1.2 times the van der Waals radii (1.32 Å for H, and at least 2.4 Å for metals) and no surface tensions. The values in a vacuum are on the same structures. There most ions with two or more negative charges don't bind their last electrons, which only the basis holds in. CCSD(T) is a composite estimate of its basis limit in a vacuum, with ωB97M-V's solvation energy added: Hartree–Fock in quadruple zeta, MP2's correlation extrapolated from triple and quadruple zeta (both by PySCF), and Psi4's DLPNO-CCSD(T) less its local MP2 in triple zeta, with its normal cut-offs, but for a tight one on pairs and looser ones on triples. The bases are jun-cc-pV(n+d)Z for H, B to F and Al to Cl, cc-pwCVnZ for the d block, and aug-cc-pwCVnZ less its highest diffuse shell for the heavier p block, with core potentials from Cu on. The d block's outer cores and the heavier p block's d shells are correlated, and other cores are frozen. On 14 small reactions of ours, the local approximation was 0.014 eV (0.6% of their mean size) from canonical CCSD(T) on average, and at most 0.04 eV (3%), and bound every complex a little too weakly.", "charges_and_bond_orders": "Charges, Wiberg's bond orders (both in intrinsic atomic orbitals) and frontier levels are ωB97M-V's in SMD. Atoms are numbered by their lines in that point's own structure, and angles are in degrees.", "free_energies": "A free energy adds to each method's energy the zero-point and thermal terms of a rigid rotor and harmonic oscillator, with Grimme's free-rotor entropy for soft modes, at 1 mol/L. Each state is the lowest arrangement that was found for it, with no symmetry number or entropy of conformers, so values are for one bond. Changes of conformer and of hydrogen bonds, the moves of protons away from an intermediate's centre or within the reactants' and products' complexes, and a metal's uptake of water are all taken to be fast.", "barriers_and_rates": "The barrier is the largest rise in free energy along the path, from the separate reactants, their complex, or any intermediate that is reached before that rise's top. B3LYP-D4, with estimated thermal terms, judges which minima off the path are so reached. But where such a minimum seemed deep enough to raise the barrier, and its way in lay within about 30 kJ/mol of that top, ωB97M-V at 25 °C settles it for all methods. Every method's barrier is along the path that is lowest by ωB97M-V, which needn't be its own lowest. Rates are Eyring's, with no tunnelling or recrossing. The continuum is that of pure water at 25 °C at every temperature, which is a rough stand-in for a hot or concentrated bath, and its own entropy is counted in the energy. Bringing molecules together costs a gas's entropy here, so a barrier from the separate reactants probably grows too fast with temperature, by roughly 15 kJ/mol in 100 K, and these rates give no reliable activation energy."}, "known_errors": "These calculations missed their check against measurements, in every method. On 31 measured rates of molecules in water, ωB97M-V's barriers are 13 kJ/mol (17%) off on average, which is over a hundredfold in rate. It orders 49 of 53 clearly different pairs of molecules' rates rightly, but its differences are about as far off as the measured ones are large. Against 19 etch rates of Si, Ge and their compounds, each taken as one site's barrier, it's 27 kJ/mol (30%) off, and orders only 16 of 21 clear pairs rightly, so it doesn't predict selectivities. Its 22 activation energies are 30 kJ/mol (51%) too low on average. No molecule tested an oxidation, fluoride's attack on Si, or any bond of Si or Ge but Si–O, and nothing tested HfO₂, ZrO₂, a low-k film or any III–V compound but AlN. For Si–O bonds, ωB97M-V's barriers are 13 kJ/mol (19%) too high on average for four methylsiloxanes with H₃O⁺ and OH⁻, but 30 (30%) too low against six etch rates of silica. Water's own path also runs in such a bath, so a barrier above water's doesn't mean that this etchant slows the step. In our own tests, three new searches in place of the one, with an earlier and less thorough way of following them up, moved 102 barriers by 4 kJ/mol (6%) on average, 13 of them by over 10, and by at most 26. Converging and vibrating the structures again in a triple-zeta basis on every atom moved 21 smaller cases' barriers by 1.2 kJ/mol (1.4%) on average, and by at most 4. The forces leave out the grid's response. Adding it, on a finer grid, moved 34 structures' free energies by 0.3 kJ/mol on average (0.4% of a typical barrier), and by at most 3.", "separate_reactants": {"about": "The zero of every level is the cluster alone at 1 mol/L, and the etchant together with its waters at 1 mol/L, each in the continuum.", "cluster": {"centre": "Si6", "centre's_charge": 1.96, "centre's_neighbours": [{"atoms": "Si6–O5", "group": "O(Si), which leaves", "length_ang": 1.61, "bond_order": 0.76, "charge": -1.01, "hydrogen_bonds_accepted": 0}, {"atoms": "Si6–O7", "group": "OH", "length_ang": 1.638, "bond_order": 0.74, "charge": -0.92, "hydrogen_bonds_accepted": 0, "angle_from_the_leaving_atom": 113}, {"atoms": "Si6–O8", "group": "OH", "length_ang": 1.643, "bond_order": 0.73, "charge": -0.92, "hydrogen_bonds_accepted": 0, "angle_from_the_leaving_atom": 106}, {"atoms": "Si6–O9", "group": "OH", "length_ang": 1.637, "bond_order": 0.75, "charge": -0.92, "hydrogen_bonds_accepted": 0, "angle_from_the_leaving_atom": 112}], "highest_filled_eV": -10.325, "lowest_empty_eV": 0.655, "imaginary_modes_counted_as_real_per_cm": ["32i"]}, "etchant_with_its_waters": {"molecules": "H₃PO₄ + 4 H₂O", "highest_filled_eV": -11.133}}, "mechanism": "associative: the centre takes a new group, and the bond breaks afterwards", "lowest_path_found": [{"point": "the reactants' complex", "molecules": "Si₂C₃H₁₂O₄ + H₃PO₄ + 4 H₂O", "free_energy_at_25_C_kJ_per_mol": {"PBE0-D3(BJ)": 13.2, "r²SCAN-D4": 12.2, "LC-ωPBE-D3(BJ)": 19.4, "ωB97M-V in C-PCM": 19.9}, "energy_without_thermal_terms_by_ωB97M-V_kJ_per_mol": -52.7, "centre": "Si6", "centre's_charge": 1.93, "centre's_neighbours": [{"atoms": "Si6–O5", "group": "O(Si), which leaves", "length_ang": 1.608, "bond_order": 0.77, "charge": -1.0, "hydrogen_bonds_accepted": 0}, {"atoms": "Si6–O7", "group": "OH", "length_ang": 1.649, "bond_order": 0.71, "charge": -0.9, "hydrogen_bonds_accepted": 1, "angle_from_the_leaving_atom": 106}, {"atoms": "Si6–O8", "group": "OH", "length_ang": 1.646, "bond_order": 0.72, "charge": -0.91, "hydrogen_bonds_accepted": 1, "angle_from_the_leaving_atom": 112}, {"atoms": "Si6–O9", "group": "OH", "length_ang": 1.628, "bond_order": 0.78, "charge": -0.94, "hydrogen_bonds_accepted": 0, "angle_from_the_leaving_atom": 110}]}, {"point": "saddle 1", "what": "Between the two ends of its descents, Si6–O10 forms and H33 moves from O11 to O17.", "unstable_mode_per_cm": "152i", "that_mode_mostly_changes": ["Si6–O10"], "free_energy_at_25_C_kJ_per_mol": {"PBE0-D3(BJ)": 75.2, "r²SCAN-D4": 68.9, "LC-ωPBE-D3(BJ)": 75.1, "ωB97M-V in C-PCM": 95.5}, "energy_without_thermal_terms_by_ωB97M-V_kJ_per_mol": 0.8, "centre": "Si6", "centre's_charge": 1.89, "centre's_neighbours": [{"atoms": "Si6–O5", "group": "O(Si), which leaves", "length_ang": 1.642, "bond_order": 0.69, "charge": -0.98, "hydrogen_bonds_accepted": 1}, {"atoms": "Si6–O7", "group": "OH", "length_ang": 1.646, "bond_order": 0.75, "charge": -0.9, "hydrogen_bonds_accepted": 0, "angle_from_the_leaving_atom": 118}, {"atoms": "Si6–O8", "group": "OH", "length_ang": 1.709, "bond_order": 0.62, "charge": -0.86, "hydrogen_bonds_accepted": 1, "angle_from_the_leaving_atom": 96}, {"atoms": "Si6–O9", "group": "OH", "length_ang": 1.645, "bond_order": 0.75, "charge": -0.89, "hydrogen_bonds_accepted": 1, "angle_from_the_leaving_atom": 115}, {"atoms": "Si6–O10", "group": "OH₂", "length_ang": 2.287, "bond_order": 0.21, "charge": -0.73, "hydrogen_bonds_accepted": 0, "angle_from_the_leaving_atom": 84}], "other_changing_bonds": [{"atoms": "O11–H33", "length_ang": 1.316, "bond_order": 0.32}, {"atoms": "O17–H33", "length_ang": 1.117, "bond_order": 0.51}]}, {"point": "intermediate 1", "what": "an adduct", "molecules": "Si₂C₃H₁₄O₅ + H₃PO₄ + 3 H₂O", "free_energy_at_25_C_kJ_per_mol": {"PBE0-D3(BJ)": 66.4, "r²SCAN-D4": 63.7, "LC-ωPBE-D3(BJ)": 64.4, "ωB97M-V in C-PCM": 82.5}, "energy_without_thermal_terms_by_ωB97M-V_kJ_per_mol": -11.7, "centre": "Si6", "centre's_charge": 1.87, "centre's_neighbours": [{"atoms": "Si6–O5", "group": "O(Si), which leaves", "length_ang": 1.662, "bond_order": 0.66, "charge": -0.98, "hydrogen_bonds_accepted": 1}, {"atoms": "Si6–O7", "group": "OH", "length_ang": 1.664, "bond_order": 0.73, "charge": -0.9, "hydrogen_bonds_accepted": 0, "angle_from_the_leaving_atom": 123}, {"atoms": "Si6–O8", "group": "OH", "length_ang": 1.743, "bond_order": 0.59, "charge": -0.89, "hydrogen_bonds_accepted": 1, "angle_from_the_leaving_atom": 93}, {"atoms": "Si6–O9", "group": "OH", "length_ang": 1.688, "bond_order": 0.67, "charge": -0.86, "hydrogen_bonds_accepted": 1, "angle_from_the_leaving_atom": 113}, {"atoms": "Si6–O10", "group": "OH₂", "length_ang": 1.919, "bond_order": 0.39, "charge": -0.71, "hydrogen_bonds_accepted": 0, "angle_from_the_leaving_atom": 90}]}, {"point": "saddle 2", "what": "Between the two ends of its descents, H33 moves from O11 to O5 and H39 moves from O17 to O15.", "unstable_mode_per_cm": "670i", "that_mode_mostly_changes": ["O11–H33", "O5–H33"], "free_energy_at_25_C_kJ_per_mol": {"PBE0-D3(BJ)": 79.4, "r²SCAN-D4": 71.6, "LC-ωPBE-D3(BJ)": 75.5, "ωB97M-V in C-PCM": 84.7}, "energy_without_thermal_terms_by_ωB97M-V_kJ_per_mol": 28.1, "centre": "Si6", "centre's_charge": 1.88, "centre's_neighbours": [{"atoms": "Si6–O5", "group": "OH(Si), which leaves", "length_ang": 1.825, "bond_order": 0.47, "charge": -0.9, "hydrogen_bonds_accepted": 0}, {"atoms": "Si6–O7", "group": "OH", "length_ang": 1.664, "bond_order": 0.72, "charge": -0.9, "hydrogen_bonds_accepted": 0, "angle_from_the_leaving_atom": 88}, {"atoms": "Si6–O8", "group": "OH", "length_ang": 1.681, "bond_order": 0.68, "charge": -0.88, "hydrogen_bonds_accepted": 1, "angle_from_the_leaving_atom": 90}, {"atoms": "Si6–O9", "group": "OH", "length_ang": 1.719, "bond_order": 0.63, "charge": -0.95, "hydrogen_bonds_accepted": 0, "angle_from_the_leaving_atom": 172}, {"atoms": "Si6–O17", "group": "OH₂", "length_ang": 1.755, "bond_order": 0.53, "charge": -0.72, "hydrogen_bonds_accepted": 0, "angle_from_the_leaving_atom": 86}], "other_changing_bonds": [{"atoms": "O5–H33", "length_ang": 1.197, "bond_order": 0.42}, {"atoms": "O11–H33", "length_ang": 1.215, "bond_order": 0.41}, {"atoms": "O15–H39", "length_ang": 1.46, "bond_order": 0.22}, {"atoms": "O17–H39", "length_ang": 1.047, "bond_order": 0.6}]}, {"point": "intermediate 2", "what": "an adduct", "molecules": "Si₂C₃H₁₄O₅ + H₃PO₄ + 3 H₂O", "free_energy_at_25_C_kJ_per_mol": {"PBE0-D3(BJ)": 79.3, "r²SCAN-D4": 73.9, "LC-ωPBE-D3(BJ)": 80.6, "ωB97M-V in C-PCM": 87.9}, "energy_without_thermal_terms_by_ωB97M-V_kJ_per_mol": -1.3, "centre": "Si6", "centre's_charge": 1.88, "centre's_neighbours": [{"atoms": "Si6–O5", "group": "OH(Si), which leaves", "length_ang": 1.923, "bond_order": 0.38, "charge": -0.82, "hydrogen_bonds_accepted": 0}, {"atoms": "Si6–O7", "group": "OH", "length_ang": 1.658, "bond_order": 0.72, "charge": -0.9, "hydrogen_bonds_accepted": 0, "angle_from_the_leaving_atom": 86}, {"atoms": "Si6–O8", "group": "OH", "length_ang": 1.734, "bond_order": 0.6, "charge": -0.9, "hydrogen_bonds_accepted": 1, "angle_from_the_leaving_atom": 175}, {"atoms": "Si6–O9", "group": "OH", "length_ang": 1.677, "bond_order": 0.69, "charge": -0.87, "hydrogen_bonds_accepted": 1, "angle_from_the_leaving_atom": 88}, {"atoms": "Si6–O17", "group": "OH", "length_ang": 1.686, "bond_order": 0.66, "charge": -0.85, "hydrogen_bonds_accepted": 1, "angle_from_the_leaving_atom": 85}]}, {"point": "saddle 3", "what": "Between the two ends of its descents, Si6–O5 breaks.", "unstable_mode_per_cm": "145i", "that_mode_mostly_changes": ["O5–Si6"], "free_energy_at_25_C_kJ_per_mol": {"PBE0-D3(BJ)": 81.7, "r²SCAN-D4": 76.3, "LC-ωPBE-D3(BJ)": 83.6, "ωB97M-V in C-PCM": 87.2}, "energy_without_thermal_terms_by_ωB97M-V_kJ_per_mol": 5.2, "note": "By ωB97M-V, with the thermal terms, it lies under a neighbouring minimum, and so is no barrier from that side.", "centre": "Si6", "centre's_charge": 1.91, "centre's_neighbours": [{"atoms": "Si6–O5", "group": "OH(Si), which leaves", "length_ang": 2.316, "bond_order": 0.2, "charge": -0.85, "hydrogen_bonds_accepted": 0}, {"atoms": "Si6–O7", "group": "OH", "length_ang": 1.641, "bond_order": 0.75, "charge": -0.9, "hydrogen_bonds_accepted": 0, "angle_from_the_leaving_atom": 81}, {"atoms": "Si6–O8", "group": "OH", "length_ang": 1.685, "bond_order": 0.67, "charge": -0.9, "hydrogen_bonds_accepted": 1, "angle_from_the_leaving_atom": 173}, {"atoms": "Si6–O9", "group": "OH", "length_ang": 1.652, "bond_order": 0.72, "charge": -0.87, "hydrogen_bonds_accepted": 1, "angle_from_the_leaving_atom": 80}, {"atoms": "Si6–O17", "group": "OH", "length_ang": 1.661, "bond_order": 0.68, "charge": -0.85, "hydrogen_bonds_accepted": 1, "angle_from_the_leaving_atom": 79}]}, {"point": "the products' complex", "molecules": "SiC₃H₁₀O + SiH₄O₄ + H₃PO₄ + 3 H₂O", "free_energy_at_25_C_kJ_per_mol": {"PBE0-D3(BJ)": 27.0, "r²SCAN-D4": 27.8, "LC-ωPBE-D3(BJ)": 35.0, "ωB97M-V in C-PCM": 40.6}, "energy_without_thermal_terms_by_ωB97M-V_kJ_per_mol": -30.1, "centre": "Si6", "centre's_charge": 1.96, "centre's_neighbours": [{"atoms": "Si6–O5", "group": "OH(Si), which leaves", "length_ang": 3.702, "bond_order": 0, "charge": -0.87, "hydrogen_bonds_accepted": 1}, {"atoms": "Si6–O7", "group": "OH", "length_ang": 1.632, "bond_order": 0.72, "charge": -0.89, "hydrogen_bonds_accepted": 1}, {"atoms": "Si6–O8", "group": "OH", "length_ang": 1.617, "bond_order": 0.8, "charge": -0.94, "hydrogen_bonds_accepted": 0}, {"atoms": "Si6–O9", "group": "OH", "length_ang": 1.651, "bond_order": 0.7, "charge": -0.89, "hydrogen_bonds_accepted": 1}, {"atoms": "Si6–O17", "group": "OH", "length_ang": 1.635, "bond_order": 0.76, "charge": -0.92, "hydrogen_bonds_accepted": 0}]}], "barrier": {"at_25_C_kJ_per_mol": {"ωB97M-V": 82.2, "PBE0-D3(BJ)": 81.7, "r²SCAN-D4": 76.3, "LC-ωPBE-D3(BJ)": 83.6, "ωB97M-V in C-PCM": 95.5}, "range_over_the_methods_kJ_per_mol": 19.2, "that_range_as_percent_of_ωB97M-V's_barrier": 23, "by_ωB97M-V_it_runs": "from the separate reactants to saddle 2", "its_parts_by_ωB97M-V_kJ_per_mol": {"energy_in_a_vacuum": -22.9, "the_continuum": 51.0, "zero_point_energy": -2.5, "thermal_enthalpy": -0.8, "minus_T_times_entropy": 57.4}, "the_same_rise_by_the_structures'_B3LYP-D4_kJ_per_mol": 84.4}, "rates": [{"celsius": 25, "barrier_by_ωB97M-V_kJ_per_mol": 82.2, "log10_of_the_rate_per_second_with_1_mol_per_L_of_etchant": {"ωB97M-V": -1.6, "PBE0-D3(BJ)": -1.5, "r²SCAN-D4": -0.6, "LC-ωPBE-D3(BJ)": -1.9, "ωB97M-V in C-PCM": -3.9}, "log10_of_the_dilute_rate_constant_from_the_separate_reactants_by_ωB97M-V_L_per_mol_s": -1.6}, {"celsius": 80, "barrier_by_ωB97M-V_kJ_per_mol": 93.9, "log10_of_the_rate_per_second_with_1_mol_per_L_of_etchant": {"ωB97M-V": -1.0, "PBE0-D3(BJ)": -1.1, "r²SCAN-D4": -0.3, "LC-ωPBE-D3(BJ)": -1.3, "ωB97M-V in C-PCM": -3.1}}, {"celsius": 160, "barrier_by_ωB97M-V_kJ_per_mol": 112.7, "log10_of_the_rate_per_second_with_1_mol_per_L_of_etchant": {"ωB97M-V": -0.6, "PBE0-D3(BJ)": -0.6, "r²SCAN-D4": 0.1, "LC-ωPBE-D3(BJ)": -0.8, "ωB97M-V in C-PCM": -2.3}}], "another_path": {"mechanism": "associative: the centre takes a new group, and the bond breaks afterwards", "points": ["the reactants' complex", "saddle 1", "intermediate 1", {"point": "saddle 4", "what": "Between the two ends of its descents, H34 moves from O15 to O5.", "unstable_mode_per_cm": "642i", "that_mode_mostly_changes": ["O15–H34", "O5–H34"], "free_energy_at_25_C_kJ_per_mol": {"ωB97M-V": 77.3, "PBE0-D3(BJ)": 77.2, "r²SCAN-D4": 70.7, "LC-ωPBE-D3(BJ)": 73.5, "ωB97M-V in C-PCM": 88.6}, "energy_without_thermal_terms_by_ωB97M-V_kJ_per_mol": 11.8, "note": "By ωB97M-V, with the thermal terms, it lies under a neighbouring minimum, and so is no barrier from that side.", "centre": "Si6", "centre's_charge": 1.87, "centre's_neighbours": [{"atoms": "Si6–O5", "group": "OH(Si), which leaves", "length_ang": 1.777, "bond_order": 0.5, "charge": -0.88, "hydrogen_bonds_accepted": 0}, {"atoms": "Si6–O7", "group": "OH", "length_ang": 1.667, "bond_order": 0.7, "charge": -0.9, "hydrogen_bonds_accepted": 1, "angle_from_the_leaving_atom": 93}, {"atoms": "Si6–O8", "group": "OH", "length_ang": 1.644, "bond_order": 0.75, "charge": -0.89, "hydrogen_bonds_accepted": 0, "angle_from_the_leaving_atom": 93}, {"atoms": "Si6–O9", "group": "OH", "length_ang": 1.677, "bond_order": 0.68, "charge": -0.87, "hydrogen_bonds_accepted": 1, "angle_from_the_leaving_atom": 90}, {"atoms": "Si6–O17", "group": "OH₂", "length_ang": 1.916, "bond_order": 0.4, "charge": -0.72, "hydrogen_bonds_accepted": 0, "angle_from_the_leaving_atom": 176}], "other_changing_bonds": [{"atoms": "O5–H34", "length_ang": 1.182, "bond_order": 0.43}, {"atoms": "O15–H34", "length_ang": 1.238, "bond_order": 0.39}], "other_imaginary_modes_counted_as_real_per_cm": ["18i"]}, {"point": "intermediate 3", "what": "an adduct", "molecules": "Si₂C₃H₁₅O₅⁺ + H₂PO₄⁻ + 3 H₂O", "free_energy_at_25_C_kJ_per_mol": {"ωB97M-V": 83.5, "PBE0-D3(BJ)": 82.0, "r²SCAN-D4": 76.6, "LC-ωPBE-D3(BJ)": 81.3, "ωB97M-V in C-PCM": 90.4}, "energy_without_thermal_terms_by_ωB97M-V_kJ_per_mol": 4.5, "centre": "Si6", "centre's_charge": 1.88, "centre's_neighbours": [{"atoms": "Si6–O5", "group": "OH(Si), which leaves", "length_ang": 1.809, "bond_order": 0.47, "charge": -0.83, "hydrogen_bonds_accepted": 0}, {"atoms": "Si6–O7", "group": "OH", "length_ang": 1.643, "bond_order": 0.74, "charge": -0.9, "hydrogen_bonds_accepted": 0, "angle_from_the_leaving_atom": 91}, {"atoms": "Si6–O8", "group": "OH₂", "length_ang": 1.933, "bond_order": 0.39, "charge": -0.7, "hydrogen_bonds_accepted": 0, "angle_from_the_leaving_atom": 177}, {"atoms": "Si6–O9", "group": "OH", "length_ang": 1.645, "bond_order": 0.75, "charge": -0.9, "hydrogen_bonds_accepted": 1, "angle_from_the_leaving_atom": 95}, {"atoms": "Si6–O17", "group": "OH", "length_ang": 1.669, "bond_order": 0.69, "charge": -0.86, "hydrogen_bonds_accepted": 1, "angle_from_the_leaving_atom": 89}]}, {"point": "saddle 5", "what": "Between the two ends of its descents, H39 moves from O17 to O15.", "unstable_mode_per_cm": "407i", "that_mode_mostly_changes": ["O15–H39", "O17–H39"], "free_energy_at_25_C_kJ_per_mol": {"ωB97M-V": 85.0, "PBE0-D3(BJ)": 83.9, "r²SCAN-D4": 76.9, "LC-ωPBE-D3(BJ)": 82.4, "ωB97M-V in C-PCM": 88.2}, "energy_without_thermal_terms_by_ωB97M-V_kJ_per_mol": 16.0, "centre": "Si6", "centre's_charge": 1.88, "centre's_neighbours": [{"atoms": "Si6–O5", "group": "OH(Si), which leaves", "length_ang": 1.937, "bond_order": 0.38, "charge": -0.82, "hydrogen_bonds_accepted": 0}, {"atoms": "Si6–O7", "group": "OH", "length_ang": 1.654, "bond_order": 0.73, "charge": -0.9, "hydrogen_bonds_accepted": 0, "angle_from_the_leaving_atom": 84}, {"atoms": "Si6–O8", "group": "OH", "length_ang": 1.654, "bond_order": 0.73, "charge": -0.9, "hydrogen_bonds_accepted": 1, "angle_from_the_leaving_atom": 90}, {"atoms": "Si6–O9", "group": "OH", "length_ang": 1.709, "bond_order": 0.64, "charge": -0.95, "hydrogen_bonds_accepted": 0, "angle_from_the_leaving_atom": 175}, {"atoms": "Si6–O17", "group": "OH₂", "length_ang": 1.737, "bond_order": 0.56, "charge": -0.76, "hydrogen_bonds_accepted": 0, "angle_from_the_leaving_atom": 84}], "other_changing_bonds": [{"atoms": "O15–H39", "length_ang": 1.265, "bond_order": 0.37}, {"atoms": "O17–H39", "length_ang": 1.153, "bond_order": 0.46}]}, "intermediate 2", "saddle 3", "the products' complex"], "barrier_at_25_C_kJ_per_mol": {"ωB97M-V": 85.0, "PBE0-D3(BJ)": 83.9, "r²SCAN-D4": 76.9, "LC-ωPBE-D3(BJ)": 83.6, "ωB97M-V in C-PCM": 95.5}}, "net_reaction": {"about": "That bond's reaction with the neutral reagent, between separate molecules in the continuum with no explicit water, each at 1 mol/L but for water, which is pure. Against eight measured equilibria, ωB97M-V's net reactions are 28 kJ/mol (109%) too favourable for the four in which HF replaces a borate's OH, and 6 (47%) off on average for the rest.", "smiles": "C[Si](C)(C)O[Si](O)(O)O + O >> C[Si](C)(C)O + O[Si](O)(O)O", "free_energy_at_25_C_kJ_per_mol": {"ωB97M-V": 5.7, "PBE0-D3(BJ)": 6.3, "r²SCAN-D4": 4.5, "LC-ωPBE-D3(BJ)": 8.5, "CCSD(T)": 6.8, "ωB97M-V in C-PCM": 5.8}, "energy_without_thermal_terms_by_ωB97M-V_kJ_per_mol": 23.9}, "other_saddles_or_held_points": {"about": "These are the structures' own B3LYP-D4 energies, with no thermal terms, above the reactants' complex. None is on the paths above.", "list": [{"between": ["intermediate 2", "an adduct"], "is_a_saddle": true, "energy_kJ_per_mol": 72.1, "changing_bonds_ang": ["O–H 1.25", "O–H 1.17"]}, {"between": ["the reactants' complex", "intermediate 3"], "is_a_saddle": true, "energy_kJ_per_mol": 76.1, "changing_bonds_ang": ["O–H 1.17", "Si–O 1.97", "O–H 1.25"]}, {"between": ["the products' complex", "intermediate 1"], "is_a_saddle": true, "energy_kJ_per_mol": 100.3, "changing_bonds_ang": ["O–Si 1.85", "O–H 1.17", "O–H 1.24", "O–H 1.42", "O–H 1.06"]}]}, "starts_in_the_search": 9401, "series": ["Si(OH)₃ bound to another Si through O, in which what changes is the group that leaves", "Si(OH)₃–OSi(CH₃)₃ with each etchant"], "structures_ang": {"the separate cluster": ["C 0.528 1.488 2.069", "Si 0.647 0.422 0.548", "C 1.447 1.340 -0.864", "C 1.530 -1.180 0.903", "O -0.928 0.057 0.106", "Si -1.859 -0.747 -0.932", "O -2.754 -1.910 -0.203", "O -0.844 -1.360 -2.069", "O -3.027 0.198 -1.583", "H 0.018 0.955 2.888", "H -0.031 2.415 1.860", "H 1.535 1.771 2.421", "H 0.890 2.262 -1.099", "H 1.481 0.718 -1.773", "H 2.481 1.623 -0.605", "H 1.024 -1.739 1.708", "H 1.561 -1.822 0.007", "H 2.569 -0.990 1.221", "H -2.290 -2.606 0.285", "H -1.220 -1.874 -2.798", "H -2.757 0.979 -2.088"], "the reactants' complex": ["C 0.113 2.416 -2.547", "Si -1.096 2.448 -1.128", "C -0.359 3.287 0.364", "C -2.701 3.249 -1.629", "O -1.464 0.875 -0.701", "Si -1.047 -0.677 -0.650", "O -1.041 -1.099 0.944", "O 0.439 -0.932 -1.310", "O -2.122 -1.566 -1.491", "O 1.870 -3.006 -0.215", "O 2.194 1.032 2.390", "P 2.788 0.183 1.226", "O 4.347 0.467 1.298", "O 2.535 -1.309 1.636", "O 2.322 0.519 -0.144", "O -2.195 -4.170 -0.777", "O -0.350 -3.717 1.232", "O -0.277 0.649 2.863", "H 1.071 1.963 -2.247", "H -0.290 1.841 -3.397", "H 0.317 3.442 -2.897", "H -1.060 3.269 1.215", "H 0.572 2.789 0.675", "H -0.125 4.341 0.139", "H -3.430 3.225 -0.802", "H -2.538 4.303 -1.908", "H -3.147 2.732 -2.495", "H -0.802 -2.034 1.170", "H 1.165 -0.360 -0.937", "H -2.197 -2.533 -1.270", "H 1.369 -2.405 -0.818", "H 2.527 -3.469 -0.758", "H 1.185 0.895 2.584", "H 4.769 0.292 2.158", "H 2.370 -1.975 0.890", "H -3.057 -4.440 -0.425", "H -1.591 -4.152 0.002", "H -0.225 -4.170 2.079", "H 0.533 -3.683 0.798", "H -0.784 1.463 2.713", "H -0.592 0.013 2.170"], "saddle 1": ["C 2.604 0.735 -2.074", "Si 1.293 1.480 -0.983", "C 2.011 2.225 0.562", "C 0.265 2.725 -1.913", "O 0.273 0.234 -0.462", "Si -0.937 -0.618 -1.173", "O -0.954 -0.721 -2.815", "O -2.162 0.540 -0.892", "O -1.496 -1.893 -0.296", "O 0.713 -2.154 -1.555", "O -1.642 -0.418 2.810", "P -0.341 -1.219 2.921", "O 0.791 -0.422 2.113", "O -0.526 -2.593 2.131", "O 0.157 -1.517 4.285", "O -3.656 -1.480 1.226", "O -1.985 1.573 1.460", "O 2.485 -2.156 0.520", "H 3.186 -0.024 -1.529", "H 3.299 1.515 -2.425", "H 2.156 0.255 -2.960", "H 2.630 1.501 1.114", "H 1.212 2.580 1.234", "H 2.646 3.088 0.301", "H 0.903 3.554 -2.262", "H -0.524 3.147 -1.271", "H -0.215 2.274 -2.797", "H -1.532 -0.080 -3.257", "H -3.073 0.318 -1.137", "H -2.378 -1.748 0.149", "H 1.364 -2.182 -0.805", "H 1.233 -1.882 -2.327", "H -1.782 0.682 2.101", "H 0.530 -0.113 1.204", "H -0.819 -2.462 1.190", "H -3.055 -1.162 1.938", "H -4.032 -2.309 1.560", "H -1.207 2.158 1.488", "H -2.075 1.229 0.500", "H 2.038 -1.626 1.208", "H 2.602 -3.032 0.918"], "intermediate 1": ["C 2.618 0.808 -0.555", "Si 0.896 1.516 -0.503", "C 0.731 2.807 0.831", "C 0.384 2.195 -2.160", "O -0.128 0.252 -0.073", "Si -1.379 -0.596 -0.764", "O -1.771 -0.464 -2.376", "O -2.569 0.548 -0.206", "O -1.920 -1.866 0.208", "O -0.125 -1.895 -1.415", "O -1.599 -0.921 3.511", "P -0.186 -1.515 3.206", "O 0.623 -0.416 2.410", "O -0.404 -2.730 2.204", "O 0.551 -1.965 4.402", "O 1.278 -1.284 -3.586", "O -2.324 1.213 2.354", "O 1.733 -2.759 0.261", "H 2.881 0.348 0.413", "H 3.362 1.593 -0.772", "H 2.701 0.033 -1.334", "H 0.992 2.394 1.818", "H -0.303 3.187 0.880", "H 1.399 3.661 0.630", "H 1.026 3.052 -2.421", "H -0.661 2.546 -2.146", "H 0.484 1.441 -2.956", "H -2.409 0.237 -2.568", "H -3.490 0.377 -0.454", "H -2.710 -1.631 0.719", "H 0.574 -2.210 -0.768", "H 0.369 -1.631 -2.245", "H -1.875 -0.042 3.028", "H 0.294 -0.195 1.491", "H -0.990 -2.506 1.419", "H 0.718 -1.106 -4.358", "H 1.768 -0.457 -3.445", "H -1.615 1.874 2.400", "H -2.431 1.009 1.380", "H 2.312 -2.010 0.475", "H 1.194 -2.892 1.064"], "saddle 2": ["C -0.325 -3.663 1.336", "Si -0.992 -1.951 1.030", "C -1.669 -1.154 2.572", "C -2.318 -2.024 -0.280", "O 0.239 -0.963 0.380", "Si 1.617 -0.069 1.176", "O 1.638 -1.254 2.344", "O 2.525 -0.208 -0.231", "O 2.771 0.963 1.922", "O 2.518 2.181 -1.654", "O -0.211 -0.116 -1.832", "P -0.888 1.262 -1.824", "O 0.067 2.281 -2.562", "O -2.187 1.258 -2.704", "O -1.259 1.713 -0.434", "O -1.933 0.475 -5.180", "O 0.499 1.278 1.294", "O 1.266 3.674 1.885", "H 0.410 -3.683 2.153", "H -1.155 -4.340 1.599", "H 0.156 -4.059 0.426", "H -0.915 -1.089 3.369", "H -2.519 -1.748 2.949", "H -2.037 -0.139 2.355", "H -1.939 -2.446 -1.224", "H -2.739 -1.029 -0.491", "H -3.137 -2.671 0.076", "H 2.219 -1.051 3.091", "H 2.197 -0.842 -0.887", "H 3.672 0.612 1.932", "H 2.674 2.883 -1.003", "H 2.594 1.339 -1.145", "H 0.007 -0.581 -0.730", "H 1.022 2.267 -2.217", "H -2.071 0.951 -3.662", "H -1.727 -0.472 -5.233", "H -1.178 0.916 -5.603", "H 0.849 2.192 1.571", "H -0.281 1.422 0.610", "H 0.550 4.184 2.298", "H 1.996 3.702 2.525"], "intermediate 2": ["C -2.123 -0.999 2.424", "Si -1.497 -2.062 1.035", "C -2.790 -2.265 -0.289", "C -0.867 -3.711 1.615", "O -0.202 -1.240 0.243", "Si 1.209 -0.135 0.938", "O 1.235 -1.177 2.227", "O 2.406 0.991 1.492", "O 2.104 -0.549 -0.418", "O 2.668 1.469 -2.171", "O 0.244 1.701 -2.822", "P -0.688 2.751 -2.106", "O -1.637 3.400 -3.035", "O -1.479 1.968 -0.989", "O 0.243 3.809 -1.407", "O -0.454 -0.964 -2.322", "O 0.052 1.091 0.901", "O 2.410 3.220 -0.045", "H -2.479 -0.027 2.049", "H -2.971 -1.509 2.911", "H -1.350 -0.819 3.185", "H -3.119 -1.290 -0.681", "H -3.671 -2.778 0.134", "H -2.418 -2.871 -1.131", "H -0.113 -3.605 2.408", "H -0.419 -4.272 0.779", "H -1.705 -4.308 2.014", "H 1.794 -0.888 2.962", "H 3.310 0.648 1.532", "H 1.806 -1.310 -0.936", "H 2.817 2.217 -1.552", "H 2.584 0.691 -1.567", "H -0.347 -1.115 -0.758", "H 1.256 1.646 -2.559", "H -0.905 1.552 -0.267", "H -0.252 -0.034 -2.570", "H -1.365 -1.115 -2.615", "H 0.370 1.930 1.269", "H 1.027 3.512 -0.844", "H 2.852 3.979 0.365", "H 2.465 2.465 0.601"], "saddle 3": ["C -2.124 -0.905 2.290", "Si -1.540 -2.055 0.944", "C -2.857 -2.260 -0.364", "C -1.035 -3.704 1.651", "O -0.196 -1.378 0.172", "Si 1.488 -0.046 1.039", "O 1.424 -1.186 2.218", "O 2.640 1.066 1.565", "O 2.210 -0.521 -0.368", "O 2.605 1.528 -2.190", "O 0.165 1.729 -2.805", "P -0.804 2.647 -1.971", "O -1.854 3.268 -2.805", "O -1.465 1.736 -0.865", "O 0.075 3.738 -1.250", "O -0.371 -1.029 -2.477", "O 0.232 1.039 0.974", "O 2.406 3.293 -0.071", "H -2.444 0.063 1.875", "H -2.985 -1.354 2.813", "H -1.333 -0.719 3.032", "H -3.131 -1.289 -0.806", "H -3.766 -2.702 0.078", "H -2.518 -2.924 -1.176", "H -0.237 -3.589 2.402", "H -0.667 -4.376 0.859", "H -1.895 -4.191 2.140", "H 1.925 -0.979 3.021", "H 3.559 0.766 1.625", "H 1.841 -1.296 -0.816", "H 2.746 2.270 -1.561", "H 2.580 0.736 -1.605", "H -0.310 -1.217 -0.805", "H 1.177 1.679 -2.549", "H -0.827 1.372 -0.177", "H -0.237 -0.078 -2.674", "H -1.268 -1.225 -2.790", "H 0.442 1.909 1.351", "H 0.919 3.484 -0.764", "H 2.863 4.096 0.222", "H 2.568 2.604 0.617"], "the products' complex": ["C -2.801 -1.163 1.712", "Si -2.224 -2.362 0.404", "C -3.418 -2.402 -1.028", "C -1.918 -4.052 1.123", "O -0.716 -1.861 -0.171", "Si 2.279 -0.198 1.230", "O 1.606 1.284 1.101", "O 1.154 -1.295 1.611", "O 2.971 -0.504 -0.237", "O 1.723 0.667 -2.406", "O -0.672 0.474 -1.652", "P -1.358 1.732 -1.000", "O -2.832 1.675 -1.080", "O -0.888 1.795 0.504", "O -0.803 3.008 -1.738", "O 1.793 3.364 -1.866", "O 3.396 -0.126 2.422", "O 3.000 3.502 0.587", "H -2.061 -1.076 2.523", "H -2.958 -0.160 1.283", "H -3.755 -1.498 2.153", "H -4.416 -2.729 -0.691", "H -3.077 -3.097 -1.813", "H -3.524 -1.400 -1.476", "H -1.159 -4.007 1.921", "H -1.563 -4.754 0.351", "H -2.844 -4.462 1.559", "H 2.164 2.093 0.943", "H 0.454 -1.533 0.936", "H 3.400 -1.360 -0.393", "H 1.900 1.631 -2.301", "H 2.246 0.230 -1.695", "H -0.714 -1.060 -0.741", "H 0.325 0.559 -1.970", "H 0.079 1.597 0.699", "H 2.085 4.064 -2.470", "H 2.260 3.519 -1.010", "H 3.906 -0.918 2.648", "H 0.196 3.159 -1.747", "H 3.968 3.419 0.602", "H 2.795 4.248 1.174"], "saddle 4": ["C -1.653 3.081 -0.042", "Si 0.026 2.456 0.459", "C 1.371 3.347 -0.471", "C 0.323 2.551 2.293", "O 0.171 0.825 -0.031", "Si -0.829 -0.628 0.180", "O 0.490 -1.587 0.527", "O -1.712 0.052 1.390", "O -1.311 -0.520 -1.423", "O -1.964 -3.343 2.653", "O 0.591 -0.536 -3.315", "P 1.951 -0.797 -2.525", "O 3.072 -0.885 -3.488", "O 1.756 -2.203 -1.786", "O 2.067 0.282 -1.432", "O 2.856 -0.411 1.194", "O -1.895 -2.217 0.282", "O -0.959 -3.890 -1.543", "H -2.461 2.567 0.500", "H -1.813 2.937 -1.123", "H -1.728 4.161 0.171", "H 2.369 2.963 -0.205", "H 1.242 3.249 -1.561", "H 1.342 4.420 -0.219", "H 0.355 3.605 2.615", "H 1.292 2.089 2.549", "H -0.466 2.039 2.863", "H 1.294 -1.126 0.881", "H -2.480 -0.431 1.724", "H -1.989 -1.144 -1.720", "H -1.189 -3.090 3.181", "H -2.726 -3.043 3.174", "H -0.194 -0.478 -2.703", "H 1.092 0.595 -0.736", "H 1.311 -2.119 -0.899", "H 2.745 0.389 1.731", "H 2.893 -0.086 0.271", "H -1.590 -2.913 -0.378", "H -1.919 -2.660 1.187", "H -0.163 -3.488 -1.932", "H -1.567 -4.013 -2.290"], "intermediate 3": ["C -1.794 -1.111 2.651", "Si -1.302 -1.883 1.036", "C -2.744 -1.967 -0.134", "C -0.476 -3.536 1.214", "O -0.181 -0.817 0.246", "Si 1.242 0.123 0.849", "O 1.467 -0.961 2.063", "O 2.689 1.196 1.549", "O 2.093 -0.013 -0.552", "O 2.110 2.416 -2.004", "O -0.958 0.111 -1.927", "P -1.443 1.550 -2.011", "O -0.555 2.515 -2.726", "O -2.867 1.602 -2.738", "O -1.801 2.034 -0.534", "O 1.166 -1.348 -2.706", "O 0.256 1.453 1.058", "O 2.937 3.437 0.340", "H -2.192 -0.096 2.492", "H -2.588 -1.719 3.116", "H -0.951 -1.051 3.355", "H -3.206 -0.978 -0.278", "H -3.507 -2.643 0.286", "H -2.447 -2.359 -1.120", "H 0.380 -3.495 1.902", "H -0.124 -3.899 0.235", "H -1.201 -4.269 1.607", "H 2.078 -0.730 2.776", "H 3.558 0.760 1.566", "H 1.765 -0.596 -1.286", "H 2.576 3.215 -0.563", "H 2.157 1.528 -1.590", "H -0.539 -0.445 -0.676", "H 1.163 2.505 -2.268", "H -3.514 0.961 -2.397", "H 0.349 -0.797 -2.674", "H 1.658 -1.037 -3.481", "H 0.639 2.273 1.401", "H -1.070 1.847 0.121", "H 2.831 2.111 1.094", "H 2.343 4.112 0.706"], "saddle 5": ["C -2.156 -0.784 2.312", "Si -1.209 -1.842 1.112", "C -2.296 -2.331 -0.319", "C -0.444 -3.347 1.886", "O 0.046 -0.886 0.402", "Si 1.263 0.399 1.190", "O 1.092 -0.546 2.537", "O 2.333 0.139 -0.045", "O 2.221 1.563 1.995", "O 2.136 2.420 -1.735", "O -0.283 -0.501 -2.144", "P -0.927 0.841 -2.378", "O 0.048 1.816 -3.141", "O -2.186 0.741 -3.343", "O -1.466 1.482 -1.106", "O 0.963 4.005 0.325", "O 0.029 1.554 0.791", "O 2.179 -1.595 -2.133", "H -2.538 0.121 1.813", "H -3.023 -1.353 2.689", "H -1.544 -0.479 3.172", "H -2.748 -1.453 -0.805", "H -3.111 -2.972 0.055", "H -1.739 -2.900 -1.080", "H 0.187 -3.878 1.155", "H -1.242 -4.038 2.207", "H 0.170 -3.098 2.763", "H 1.560 -0.196 3.309", "H 2.231 -0.584 -0.711", "H 2.717 2.169 1.429", "H 1.811 3.081 -1.087", "H 2.321 1.621 -1.192", "H -0.061 -0.788 -0.601", "H 0.894 2.052 -2.613", "H -2.025 0.272 -4.180", "H 1.523 4.457 0.977", "H 0.294 4.659 0.065", "H 0.348 2.501 0.787", "H -0.706 1.477 -0.094", "H 1.272 -1.264 -2.332", "H 2.065 -2.536 -1.931"]}, "run_times": ["search by a learned potential (OrbMol-v2) plus a model of solvation (41 atoms): 1,011 s on 32 vCPUs (AMD EPYC).", "convergence of saddles, with the descents to their ends, by B3LYP-D4 in C-PCM water, in PySCF, 11 runs (41 atoms): 1,002 to 2,045 s each on 16 vCPUs (AMD EPYC, Intel Xeon).", "relaxation of the lowest candidates by B3LYP-D4 in C-PCM water, in PySCF, 8 runs (41 atoms): 135 to 1,433 s each on 16 vCPUs (AMD EPYC, Intel Xeon).", "vibrations by B3LYP-D4 in C-PCM water, in PySCF, 24 runs (41 atoms): 1,171 to 1,730 s each on 32 vCPUs (AMD EPYC, Intel Xeon).", "def2-TZVPD single points in PySCF, in four functionals in SMD water, and in ωB97M-V also in C-PCM and a vacuum, 15 runs (41 atoms): 832 to 1,511 s each on 16 vCPUs (AMD EPYC, Intel Xeon).", "search by a learned potential (OrbMol-v2) plus a model of solvation, 3 runs (15 to 21 atoms): 20 to 636 s each on 16 vCPUs (AMD EPYC, Intel Xeon).", "relaxation of the lowest candidates by B3LYP-D4 in C-PCM water, in PySCF, 2 runs (20 to 21 atoms): 182 to 327 s each on 8 vCPUs (AMD EPYC).", "vibrations by B3LYP-D4 in C-PCM water, in PySCF, 2 runs (20 to 21 atoms): 338 to 343 s each on 16 vCPUs (AMD EPYC).", "search by a learned potential (OrbMol-v2) plus a model of solvation, 2 runs (3 to 9 atoms): 10 to 208 s each on 4 vCPUs (AMD EPYC).", "relaxation of the lowest candidates by B3LYP-D4 in C-PCM water, in PySCF, 3 runs (3 to 15 atoms): 17 to 57 s each on 4 vCPUs (AMD EPYC).", "vibrations by B3LYP-D4 in C-PCM water, in PySCF, 3 runs (3 to 15 atoms): 7 to 264 s each on 4 vCPUs (AMD EPYC).", "def2-TZVPD single points in PySCF, in four functionals in SMD water, and in ωB97M-V also in C-PCM and a vacuum, 5 runs (3 to 21 atoms): 18 to 464 s each on 4 vCPUs (AMD EPYC, Intel Xeon)."]}